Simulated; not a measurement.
{"formula": "CoPd9Pt2", "space_group": "P4/mmm", "property": "relaxed structure and formation energy", "method": {"name": "r²SCAN", "program": "dft", "known_error": "On magnetic metals in our tests, it missed measured formation enthalpies by 0.08 eV per atom and volumes by 2% on average. Its competing phases and elements may have used any of our builds. Put on one zero, their energies agreed within 0.13 meV per atom in nine of ten, but about one magnetic run in fifty ended in another state."}, "notes": ["A learned potential took the relaxation's first steps, and DFT finished it. No distortion of lower symmetry was looked for, except any that an order of spins or orbitals brings, so the crystal may be unstable against one.", "The values with spin–orbit coupling rest on a further run, with no atom moved and the spins started along c. All the others leave it out.", "The hull is built from a list of measured and predicted phases of these elements, in the same method. Most of those were relaxed by a learned potential and then loosely by DFT, which in a few left the potential's cell as it was.", "In our tests the cohesive energies of 22 transition metals missed by 0.4 eV per atom on average, and a compound carries its elements' errors in proportion.", "The states at the Fermi level are averaged over about 0.1 eV.", "A label such as Pd1 counts that element's sites, in the structure's order.", "The formation energy is relative to ferromagnetic fcc Co (lower in r²SCAN than its usual form), fcc Pd (ferromagnetic in r²SCAN, unlike the real metal; the moments lower that metal by about 10 meV per Pd atom) and fcc Pt.", "Our list of phases has no other structure of this formula, so none was compared.", "r²SCAN puts the magnetic metals Cr, Fe and Co too low in energy beside many of their compounds, so one that has been made can seem unstable, most of all where that element is among its competing phases. In our tests, the formation energies of CoSb, Co₂P, Zr₂Co, HfCo₂, FeGe, FeSi and Cr₃Si lay about 0.1 to 0.2 eV per atom above measured ones, but those of Pt's alloys with Cr or Fe (CrPt₃, FePt, FePt₃ and Fe₃Pt) lay about as far below.", "r²SCAN can give a metal moments that are too large, or that the real one lacks, and can choose the wrong order."], "structure": {"cell": {"a": 3.884, "c": 11.751}, "sites": [["Co", "1a", 0, 0, 0], ["Pd", "1c", 0.5, 0.5, 0], ["Pd", "2e", 0, 0.5, 0.5], ["Pd", "2h", 0.5, 0.5, 0.3285], ["Pd", "4i", 0, 0.5, 0.1605], ["Pt", "2g", 0, 0, 0.3331]], "relaxed_in": "r²SCAN", "before_relaxation": {"source": "a calculated one from the Alexandria database", "space_group": "P4/mmm", "cell": {"a": 3.919, "c": 11.795}, "sites": [["Co", "1a", 0, 0, 0], ["Pd", "1c", 0.5, 0.5, 0], ["Pd", "2e", 0, 0.5, 0.5], ["Pd", "2h", 0.5, 0.5, 0.3288], ["Pd", "4i", 0, 0.5, 0.1596], ["Pt", "2g", 0, 0, 0.3316]]}}, "values": {"formation_energy_eV_per_atom": -0.019, "energy_above_hull_meV_per_atom": 25, "cohesive_energy_eV_per_atom": 4.43, "band_gap_eV": 0.0, "states_at_fermi_level_per_eV_per_atom": 1.06, "unenhanced_sommerfeld_coefficient_mJ_per_K2_per_mol_of_atoms": 2.5, "density_g_per_cm3": 13.18, "volume_Å3_per_atom": 14.77, "magnetic_order": "ferromagnetic", "kind_of_order_is_decided_in_this_method": true, "net_moment_μB_per_formula_unit": 6.03, "formation_energy_with_spin_orbit_eV_per_atom": -0.02, "band_gap_with_spin_orbit_eV": 0.0, "states_at_fermi_level_with_spin_orbit_per_eV_per_atom": 1.18, "dimensions_of_bonding": 3, "is_polar": false, "nearest_neighbours_Å": {"Co–Pd": 2.71, "Pd–Pd": 2.71, "Pd–Pt": 2.75}, "neighbours": {"Co": "12 Pd (8 at 2.71 and 4 at 2.75 Å) [cuboctahedron]", "Pd1": "8 Pd at 2.71 Å and 4 Co at 2.75 Å [cuboctahedron]", "Pd2": "8 Pd (4 at 2.75 and 4 at 2.80 Å) and 4 Pt at 2.76 Å [cuboctahedron]", "Pd3": "4 Pt at 2.75 Å and 8 Pd (4 at 2.77 and 4 at 2.80 Å) [cuboctahedron]", "Pd4": "2 Co at 2.71 Å, 8 Pd (2 at 2.71, 4 at 2.75 and 2 at 2.77 Å) and 2 Pt at 2.81 Å [cuboctahedron]", "Pt": "12 Pd (4 at 2.75, 4 at 2.76 and 4 at 2.81 Å) [cuboctahedron]"}, "shortest_distances_of_other_pairs_Å": {"Co–Co": 3.88, "Pt–Pt": 3.88, "Co–Pt": 3.91}, "lowest_mixture_of_other_formulas": [{"formula": "Pd", "share_of_atoms": 0.667}, {"formula": "CoPdPt2", "space_group": "P4/mmm", "share_of_atoms": 0.333, "formation_energy_eV_per_atom": -0.133, "structure_is_by_analogy": true}], "energy_above_that_mixture_meV_per_atom": 25}, "run_times": {"relaxation_and_ground_state": ["The learned potential PET-OMat, first guess at the structure, which DFT may not use (12 atoms): 11 s on 4 vCPUs (AMD EPYC).", "r²SCAN single point, 8 runs (12 atoms): from 14 s (243 k-points, light settings) to 74 s (243 k-points, spin-polarised, light settings) on 4 vCPUs, summing to 4.7 min.", "r²SCAN single point, 9 runs (spin-polarised): from 15 s (12 atoms, 486 k-points) to 2.3 min (48 atoms, 81 k-points, light settings) on 16 vCPUs, summing to 9.2 min.", "r²SCAN relaxation, 3 runs (spin-polarised): from 17 s (12 atoms, 200 k-points, 4 steps) to 62 s (24 atoms, 120 k-points, 5 steps) on 16 vCPUs (AMD EPYC), summing to 2.0 min.", "r²SCAN single point with band energies (12 atoms, 486 k-points, bands at 126 k-points, spin-polarised): 29 s on 16 vCPUs (AMD EPYC).", "r²SCAN single point with density of states (12 atoms, 128 k-points, 1,024-point k-mesh for the density of states, spin-polarised): 22 s on 16 vCPUs (AMD EPYC).", "r²SCAN+SOC single point with density of states (12 atoms, 128 k-points, 1,024-point k-mesh for the density of states): 60 s on 16 vCPUs (AMD EPYC).", "Together these used 3.8 vCPU-hours."]}}